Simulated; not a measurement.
{"formula": "Sc2W4Zn3C3", "space_group": "C2/c", "property": "orbital make-up of the electronic states", "method": {"name": "r²SCAN, with Löwdin's projections of the states", "program": "our DFT code", "known_error": "In our tests on 61 crystals, our DFT code and VASP agreed within 0.05 eV on a centre and 1 point on a share nine times in ten, but another choice of orbitals often changes a share by 10 to 60% of itself, and typically moves a centre by 0.1 eV, or by 0.3 for an early metal's d and 0.7 for a metal's p."}, "notes": ["Our DFT code projects the states on free atoms' orbitals, made orthogonal by Löwdin's method, and our own script averages over energy, so counts and shares are approximate.", "A shell's centre is the mean energy of the middle 80% of its filled states, over all its element's atoms, and its marks are the means around their 10% and 90% points. Its count includes its share of the bonds, so a formally empty shell has one too.", "In our tests against measurement (in arXiv:1505.05245 and arXiv:2007.11150), r²SCAN put the d states of Zn and Cd 1.6 to 3.2 eV too high.", "Energies are from the Fermi level, and states are counted down to −17 eV. A shell may have gaps between its marks, so its centre is a mean and needn't be a level. Weight in a distant band can pull a mark far out, and the centre too.", "Densities of states are of both spins, and are converged to about 5%, except beside narrow peaks and in dips. Those at the Fermi level are averaged over about 0.1 eV, so beside a steep edge they take in its tail.", "The rest of the states lies in shells that aren't named, such as most elements' outer s, or in no orbital, as between the atoms. Most metals' empty p shells aren't projected on, so their neighbours' counts and shares take in part of that weight.", "The d shell of Sc is wide enough to take in part of the neighbours' states, so its weight in the filled states and at the Fermi level can be too high.", "These states are calculated without spin–orbit coupling, which would split W 5d."], "structure": {"cell": {"a": 9.232, "b": 5.337, "c": 13.885, "beta": 103.58}, "sites": [["Sc", "8f", 0.0419, 0.0803, 0.8909], ["W", "8f", 0.1115, 0.4055, 0.0812], ["W", "8f", 0.2272, 0.4218, 0.4189], ["Zn", "4e", 0, 0.4317, 0.25], ["Zn", "8f", 0.2428, 0.1555, 0.2519], ["C", "4c", 0.25, 0.25, 0], ["C", "8f", 0.0842, 0.2523, 0.5001]], "relaxed_in": "r²SCAN", "starting_structure": "a calculated one from the Open Quantum Materials Database"}, "values": {"filled_shells": {"Sc 3d": {"electrons_per_atom": 2.0, "centre_eV": -2.64, "lower_mark_eV": -7.7, "upper_mark_eV": -0.4}, "W 5d": {"electrons_per_atom": 5.0, "centre_eV": -3.63, "lower_mark_eV": -8.3, "upper_mark_eV": -0.8}, "Zn 3d": {"electrons_per_atom": 9.9, "centre_eV": -7.44, "lower_mark_eV": -7.9, "upper_mark_eV": -7.0}, "C 2p": {"electrons_per_atom": 3.3, "centre_eV": -5.31, "lower_mark_eV": -7.1, "upper_mark_eV": -2.9}}, "states_at_the_fermi_level_per_eV_per_atom": 0.42, "mean_states_per_eV_per_atom_in_ranges_from_the_fermi_level": {"−1.5 to 0 eV": 0.41, "−0.3 to 0 eV": 0.34, "0 to 0.3 eV": 0.5, "0 to 1.5 eV": 0.48}, "shares_at_the_fermi_level_percent": {"W 5d": 54, "Sc 3d": 25, "C 2p": 6, "Zn 3d": 1, "the rest": 13}, "states_at_the_fermi_level_per_eV_per_atom_of_its_element": {"Sc 3d": 0.64, "W 5d": 0.69, "Zn 3d": 0.017, "C 2p": 0.1}}, "ground_state": {"method": "r²SCAN", "program": "our DFT code", "energy_above_hull_meV_per_atom": 27, "magnetic_order": "none"}, "notes_on_the_results": {"notes": ["Within 1.5 eV of the Fermi level the density of states, per eV and atom and averaged over about 0.1 eV, is highest (0.58) at the upper end of that range. Within 1.5 eV of the Fermi level it is lowest (0.31) at −0.25 eV."]}, "run_times": {"this_property": ["Our DFT code, r²SCAN single point with density of states (24 atoms, 8×8×8 k-mesh, 15×15×15 k-mesh for the density of states): 7.1 min on 16 vCPUs (Intel Xeon)."]}}